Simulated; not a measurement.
{"formula": "Cs2KInCl5", "space_group": "Cmc2_1", "property": "relaxed structure and formation energy", "method": {"name": "r²SCAN+rVV10", "program": "dft"}, "notes": ["A learned potential took the relaxation's first steps, and DFT finished it. No distortion of lower symmetry was looked for, except any that an order of spins or orbitals brings, so the crystal may be unstable against one.", "The hull is built from a list of measured and predicted phases of these elements, in the same method. Most of those were relaxed by a learned potential and then loosely by DFT, which in a few left the potential's cell as it was.", "The states at the Fermi level are averaged over about 0.1 eV.", "A label such as Cs1 counts that element's sites, in the structure's order.", "The formation energy is relative to bcc Cs, bcc K, fcc In and Cl₂ molecules.", "Our list of phases has no other structure of this formula, so none was compared."], "structure": {"cell": {"a": 5.069, "b": 18.283, "c": 12.728}, "sites": [["Cs", "4a", 0, 0.112, 0], ["Cs", "4a", 0, 0.1357, 0.3844], ["K", "4a", 0, 0.2166, 0.6814], ["In", "4a", 0, 0.4636, 0.2348], ["Cl", "4a", 0, 0.0424, 0.6915], ["Cl", "4a", 0, 0.2939, 0.0378], ["Cl", "4a", 0, 0.3258, 0.3235], ["Cl", "4a", 0, 0.3852, 0.69], ["Cl", "4a", 0, 0.4926, 0.9253]], "relaxed_in": "r²SCAN+rVV10", "before_relaxation": {"source": "a calculated one from the Alexandria database", "space_group": "Cmc2_1", "cell": {"a": 5.046, "b": 18.864, "c": 13.963}, "sites": [["Cs", "4a", 0, 0.1104, 0], ["Cs", "4a", 0, 0.1479, 0.3767], ["K", "4a", 0, 0.2095, 0.6698], ["In", "4a", 0, 0.4726, 0.2388], ["Cl", "4a", 0, 0.036, 0.6873], ["Cl", "4a", 0, 0.2883, 0.0306], ["Cl", "4a", 0, 0.3342, 0.3098], ["Cl", "4a", 0, 0.3788, 0.6897], ["Cl", "4a", 0, 0.4874, 0.9143]]}}, "values": {"formation_energy_eV_per_atom": -1.948, "energy_above_hull_meV_per_atom": 98, "cohesive_energy_eV_per_atom": 3.25, "band_gap_eV": 0.0, "states_at_fermi_level_per_eV_per_atom": 0.07, "unenhanced_sommerfeld_coefficient_mJ_per_K2_per_mol_of_atoms": 0.17, "density_g_per_cm3": 3.36, "volume_Å3_per_atom": 32.76, "magnetic_order": "none", "dimensions_of_bonding": 3, "is_polar": true, "nearest_neighbours_Å": {"In–Cl": 2.55, "K–Cl": 3.08, "Cs–Cl": 3.36}, "neighbours": {"Cs1": "9 Cl at 3.36 to 4.13 Å", "Cs2": "9 Cl (7 at 3.45 to 3.56 and 2 at 4.08 to 4.26 Å) and 1 K at 4.06 Å", "K": "6 Cl at 3.08 to 3.21 Å [KCl₆ octahedron, angles 71 to 108°]", "In": "5 Cl at 2.55 to 2.82 Å", "Cl1": "2 In at 2.60 Å (155° apart), 1 K at 3.19 Å and 4 Cs at 3.73 to 4.26 Å", "Cl2": "2 K at 3.13 Å and 3 Cs (1 at 3.36 and 2 at 3.45 Å)", "Cl3": "1 In at 2.76 Å, 2 K at 3.21 Å and 3 Cs (1 at 3.56 and 2 at 3.57 Å)", "Cl4": "1 In at 2.82 Å, 1 K at 3.08 Å and 4 Cs (2 at 3.50 and 2 at 3.56 Å)", "Cl5": "1 In at 2.55 Å and 4 Cs (2 at 3.48 and 2 at 3.49 Å)"}, "lowest_mixture_of_other_formulas": [{"formula": "Cs3InCl6", "space_group": "Pbcm", "share_of_atoms": 0.741, "formation_energy_eV_per_atom": -2.076, "structure_is_by_analogy": true}, {"formula": "KCl", "space_group": "Fm-3m", "share_of_atoms": 0.222, "formation_energy_eV_per_atom": -2.288, "structure_is_from": "the Materials Project"}, {"formula": "In", "share_of_atoms": 0.037}], "energy_above_that_mixture_meV_per_atom": 98}, "notes_on_the_results": {"notes": ["Through its 5 Cl, In shares corners with 2 In (In–Cl–In 155°). That count leaves out Cs and K.", "No moments survive from a start with parallel spins."], "on_the_method": {"known_error": "On compounds with a large volume per atom in our tests, it missed measured formation enthalpies by 0.06 eV per atom and volumes by 1.7% on average. Its competing phases and elements may have used any of our builds. Put on one zero, their energies agreed within 0.13 meV per atom in nine of ten, but about one magnetic run in fifty ended in another state."}}, "run_times": {"relaxation_and_ground_state": ["The learned potential PET-MAD, first guess at the structure, which DFT may not use (18 atoms): 14 s on 4 vCPUs (AMD EPYC).", "r²SCAN+rVV10 single point, 2 runs (18 atoms): 32 s (48 k-points, light settings) and 44 s (20 k-points, spin-polarised) on 4 vCPUs (Intel Xeon).", "r²SCAN+rVV10 single point, 2 runs (18 atoms): 14 s (48 k-points, spin-polarised, light settings) and 23 s (160 k-points) on 16 vCPUs (Intel Xeon).", "r²SCAN+rVV10 relaxation (18 atoms, 80 k-points, 7 steps): 36 s on 16 vCPUs (Intel Xeon).", "r²SCAN+rVV10 single point with band energies (18 atoms, 96 k-points, bands at 99 k-points): 39 s on 16 vCPUs (Intel Xeon).", "Together these used 36 vCPU-minutes."]}}